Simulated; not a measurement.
{"formula": "Sr2AlRuO6", "space_group": "R-3m", "property": "magnetic ordering temperature, exchange couplings and magnons", "method": {"name": "r²SCAN linear response, with a classical Monte Carlo", "program": "The DFT code and UppASD 6.0.2", "known_error": "On insulators it came within a fifth of the measured ordering temperature for 10 of 16 in our first test, but within a quarter for only 3 of 11 in a second, where it gave 0.5 to 5 times the measured one."}, "notes": ["These values belong to the calculated collinear order, which may well not be the real one, and another order would have others.", "The spins are turned slightly, with all the electrons free to relax, and the energy is mapped on E = −Σ J e·e over pairs of unit vectors, so a positive J favours parallel spins.", "The response is on a k-mesh of 108 points, with 212 empty bands and a smearing of 0.05 eV.", "The model leaves out anisotropy, which can hold a collinear order against a small gain.", "The Curie–Weiss temperature is much rougher than an ordering temperature, and can have the wrong sign where couplings compete.", "A coupling's neighbours are the number of such pairs that an atom of its first site has, on average.", "With the same couplings, quantum spins S would have mean-field and Curie–Weiss temperatures (S + 1)/S times as large as these classical ones.", "An element's sites are numbered as they come in the structure.", "The remaining notes are on the crystal's structure and ground state.", "r²SCAN can choose the wrong magnetic order, or give one to a crystal that really has none."], "caution": "Some of these results are doubtful; see the notes after them.", "structure": {"cell": {"a": 5.51, "c": 27.475}, "sites": [["Sr", "6c", 0, 0, 0.1303], ["Sr", "6c", 0, 0, 0.2835], ["Al", "3a", 0, 0, 0], ["Al", "3b", 0, 0, 0.5], ["Ru", "6c", 0, 0, 0.4085], ["O", "18h", 0.1552, 0.8448, 0.4568], ["O", "18h", 0.1627, 0.8373, 0.039]], "relaxed_in": "r²SCAN", "starting_structure": "a calculated one from the Alexandria database"}, "values": {"neel_temperature_K": null, "mean_field_temperature_K": null, "curie_weiss_temperature_K": -511, "model_keeps_the_order": false, "magnon_bandwidth_meV": null, "mean_spins_with_what_they_induce_μB": {"Ru": 2.78}, "chief_couplings": [{"pair": "Ru–Ru", "distance_Å": 5.03, "neighbours": 1, "spins": "opposed", "J_meV": -1.4}, {"pair": "Ru–Ru", "distance_Å": 5.21, "neighbours": 3, "spins": "opposed", "J_meV": -29.8}, {"pair": "Ru–Ru", "distance_Å": 5.51, "neighbours": 6, "spins": "parallel", "J_meV": -7.0}]}, "ground_state": {"method": "r²SCAN", "program": "dft", "energy_above_hull_meV_per_atom": 55, "magnetic_order": "antiferromagnetic"}, "notes_on_the_results": {"notes": ["In this calculation it is an insulator. The moment on O2 (0.18 μB) counts as induced, and not as a spin.", "All of one atom's couplings add up to: Ru +48.4 meV. In such a sum each counts as positive where it favours this order. The model fades them out between 7 and 14 Å, and each sum is of the faded ones, though the chief couplings are given whole. In the model, parallel spins lie 90 meV per spin above this order, with the structure held.", "Cooled in UppASD, the model ends in a spiral or canted state, 2.8 meV per spin below this order. That gain is 10.3% of the cooled state's energy. In that state the Ru–Ru pairs at 5.21 Å that are opposed in this order have a mean cosine of −0.70, and the Ru–Ru pairs at 5.51 Å that are parallel in this order have a mean cosine of +0.24.", "In a classical Monte Carlo (UppASD) the cooled state orders at 25 K, against 208 K in mean field. Since that state isn't the collinear order that was calculated, neither of its temperatures is given as a value. Couplings from small turns may not hold so far from the calculated order, so they suggest only that turning some spins would lower it.", "The remaining notes are on the crystal's structure and ground state.", "The crystal lies 55 meV per atom above another structure of this formula, one from Alexandria in space group Fm-3m.", "Without a U, the gap in r²SCAN of a compound with moments on an open d shell can be several times too narrow.", "The ground state leaves out spin–orbit coupling, which is strong on Ru, and can change or remove the moments, and with them the order and any gap."]}, "run_times": {"this_property": ["r²SCAN single point (20 atoms, 64 k-points, spin-polarised, light settings): 16 s on 4 vCPUs (AMD EPYC).", "r²SCAN single point with exchange couplings (20 atoms, 108 k-points, spin-polarised): 2.6 min on 16 vCPUs (AMD EPYC).", "UppASD, classical Heisenberg Monte Carlo temperature scan with the model's ground state (2 spins and 85 couplings per cell, supercells of some thousands of spins): 37 s on 16 vCPUs (Intel Xeon).", "Together these used 53 vCPU-minutes."]}}